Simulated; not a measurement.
{"formula": "MgSiO3", "space_group": "R-3", "property": "point defect", "of": {"defect": "Mg on Si's site"}, "method": {"name": "HSE06 supercell at one k-point, with the atoms held where r²SCAN left them after a search in PBEsol, and corrected for its size", "program": "VASP 6.6.1, with our DFT code for the band gap and the permittivities, and pydefect 0.10.1 for the correction", "known_error": "This sort of defect wasn't checked systematically, but donors' levels deeper than 0.1 eV were 0.3 eV from measured ones on average, and anion vacancies' 0.5 eV; it binds localised holes less deeply than our study in r²SCAN, by up to 2 eV in the widest gaps."}, "notes": ["Charges from +2 to −2 were calculated, in a supercell of 80 atoms whose images lie 9.5 Å apart. There, at one mean-value k-point, away from Γ, VASP relaxed 17 defect structures with PBEsol, and then, with r²SCAN, the best at each charge that the defect held. A relaxation stops, often at its first step in the second functional, once it is predicted to gain under 4 meV more in the first or 8 meV in the second, and that gain is counted. One that runs out of steps may have up to 50 meV left. The size correction (after Kumagai and Oba) uses a static permittivity of 9.2 to 9.3 by axis.", "Only the nearest neighbours are listed, so longer bonds may be left out.", "The remaining notes are on the crystal's structure and ground state.", "The gap in r²SCAN is typically 20 to 30% too narrow, by our tests."], "caution": "Some of these results are doubtful; see the notes after them.", "structure": {"cell": {"a": 4.731, "c": 13.562}, "sites": [["Mg", "6c", 0, 0, 0.1404], ["Si", "6c", 0, 0, 0.3422], ["O", "18f", 0.0113, 0.3807, 0.9264]], "relaxed_in": "r²SCAN", "starting_structure": "a calculated one from the Materials Project"}, "values": {"host_band_gap_eV": 8.13, "stable_charges": [0, -1, -2], "further_charges_may_be_stable": true, "transition_levels": [{"charges": "0/-1", "above_valence_band_eV": null, "below_conduction_band_eV": null}, {"charges": "-1/-2", "above_valence_band_eV": 2.01, "below_conduction_band_eV": 6.12}]}, "ground_state": {"method": "r²SCAN", "program": "our DFT code", "energy_above_hull_meV_per_atom": 109, "magnetic_order": "none"}, "notes_on_the_results": {"notes": ["VASP then ran HSE06 on two of the defect's structures and on the perfect cell, with the atoms held. Those are the states that were stable in r²SCAN or might become so, and the hybrid hasn't tested any other charge. The valence-band top is the perfect cell's highest level, moved by r²SCAN's step from its k-point to the true top, and the gap of 8.1 eV is HSE06's by our DFT code.", "As the Fermi level rises through the gap, the defect's charge goes from 0 to −1, then −2. (0/−1) isn't settled: at a charge of 0, a further hole may well be held like the one before it, but this method can't show by how much. (−1/−2) lies 2.01 eV above the valence-band top and 6.12 eV below the conduction-band bottom. It isn't known whether the defect can turn positive.", "Counting from the valence-band top, the study from r²SCAN's energies, in the same gap, has (0/−1) not settled; (−1/−2) at 2.93 eV. That study's energy at a charge of −1 isn't plain r²SCAN's, whose self-interaction tends to spread a carrier. The trapped hole's energy is taken from its orbital, as calculated in the same structure without that carrier.", "At a charge of −2, it has 6 O at 1.92 to 2.03 Å, where Si had 6 O at 1.76 to 1.83 Å. At a charge of −1, with one unpaired electron and 86% of the atoms' spin on two O, it has 6 O at 1.92 to 2.10 Å, where Si had 6 O at 1.76 to 1.83 Å.", "With self-interaction taken out, the study in r²SCAN traps a hole 2.93 eV from the valence-band top, at a charge of −1. Methods can differ by half an eV or more on such a carrier, even on one structure.", "HSE06 often makes so wide a gap too narrow, by a few tenths of an eV or, in the widest, by over 2 eV, so levels may lie further from one edge or both than is given, and one just inside the true gap may be missed.", "The remaining notes are on the crystal's structure and ground state.", "The crystal lies 109 meV per atom above another structure of this formula, a measured one (COD 1548551) in space group P2_1/c."]}, "run_times": {"this_property": ["Our DFT code, r²SCAN single point (10 atoms, 100 k-points): 5 s on 4 vCPUs (AMD EPYC).", "Our DFT code, HSE06 single point with band energies (10 atoms, 4×4×4 k-mesh, bands at 1 k-point): 11 s on 16 vCPUs (AMD EPYC).", "Our DFT code, r²SCAN single point with band energies (10 atoms, 6×6×6 k-mesh, bands at 4 k-points): 7 s on 4 vCPUs (AMD EPYC).", "Our DFT code, r²SCAN DFPT Γ-point phonons, permittivity and Born charges with their ground state (10 atoms, 100 k-points, further k-points of its own for the field's response): 11 s on 16 vCPUs (AMD EPYC).", "pydefect, finite-size charge corrections, 26 runs: 2 to 4 s each on 4 vCPUs, summing to 61 s.", "Its runs, timed or not, include those on the perfect crystal, and the semilocal search for the defect's structures."]}}